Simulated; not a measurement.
{"formula": "Y3TaO7", "space_group": "C222_1", "property": "point defect", "of": {"defect": "O vacancy", "site": ["O", "8c", 0.1804, 0.3717, 0.5425]}, "method": {"name": "DD-RSH-CAM supercell at one k-point, with the atoms held where r²SCAN left them after a search in PBEsol, and corrected for its size", "program": "VASP 6.6.1, with our DFT code for the band gap and the permittivities, and pydefect 0.10.1 for the correction", "known_error": "Seven anion vacancies' levels were 0.2 eV from measured ones on average."}, "notes": ["Only the nearest neighbours are listed, so longer bonds may be left out.", "The remaining notes are on the crystal's structure and ground state.", "In a wide-gap oxide of Ti, V, Nb, Ta, Mo or W, the gap in r²SCAN is typically 0 to 15% below the measured edge of absorption, by our tests."], "caution": "Some of these results are doubtful; see the notes after them.", "values": {"host_band_gap_eV": 6.51, "stable_charges": [2, 0, -1, -2], "transition_levels": [{"charges": "+2/0", "above_valence_band_eV": 4.78, "below_conduction_band_eV": 1.73}, {"charges": "0/-1", "above_valence_band_eV": 4.8, "below_conduction_band_eV": 1.7}, {"charges": "-1/-2", "above_valence_band_eV": 5.44, "below_conduction_band_eV": 1.06}]}, "structure": {"cell": {"a": 7.505, "b": 10.491, "c": 7.432}, "sites": [["Y", "4a", -0.0324, 0, 0], ["Y", "8c", 0.2328, 0.2675, 0.2579], ["Ta", "4a", 0.4982, 0, 0], ["O", "4b", 0, 0.1396, 0.25], ["O", "4b", 0, 0.433, 0.25], ["O", "4b", 0, 0.8712, 0.25], ["O", "8c", 0.1804, 0.3717, 0.5425], ["O", "8c", 0.2046, 0.3772, 0.9755]], "relaxed_in": "r²SCAN", "starting_structure": "a measured one from the Crystallography Open Database"}, "ground_state": {"method": "r²SCAN", "program": "our DFT code", "energy_above_hull_meV_per_atom": 0, "magnetic_order": "none"}, "notes_on_the_results": {"notes": ["Charges from +2 to −2 were calculated, in a supercell of 66 atoms whose images lie 9.8 Å apart. There, at one mean-value k-point, away from Γ, VASP relaxed 14 defect structures with PBEsol, and then, with r²SCAN, the best at each charge that the defect held. A relaxation stops, often at its first step in the second functional, once it is predicted to gain under 4 meV more in the first or 8 meV in the second, and that gain is counted. One that runs out of steps may have up to 50 meV left. The size correction (after Kumagai and Oba) uses a static permittivity of 22 to 24 by axis. Of three sites it is on the one that is lowest at a charge of +2, by 1.36 and 1.43 eV in PBEsol. Its other charges were started only there, and on another site its levels may differ. Of the five sites that O has, only three were calculated.", "VASP then ran DD-RSH-CAM on five of the defect's structures and on the perfect cell, with the atoms held. Those are the states that were stable in r²SCAN or might become so, and the hybrid hasn't tested any other charge. The valence-band top is the perfect cell's highest level, moved by r²SCAN's step from its k-point to the true top, and the gap of 6.5 eV is DD-RSH-CAM's by our DFT code. These values leave out spin–orbit coupling, which narrows the ground state's gap by 0.07 eV. DD-RSH-CAM's share of exact exchange falls from 100% at short range to 24% at long range, which is the inverse of the crystal's electronic permittivity, and is half way between at 0.3 Å. Where a band edge is made of d levels whose shell isn't full, DD-RSH-CAM's gap can be far too wide: by 1 to 3 eV in the monoxides from MnO to NiO (Liu et al., 2020, J. Phys.: Condens. Matter 32, 015502). In our tests it is 0.7 eV too wide in TiO₂, whose shell is empty, and in LiCoO₂, whose cobalt has no moment, it is 6.5 eV where HSE06 gives 4.2.", "As the Fermi level rises through the gap, the defect's charge goes from +2 to 0, then −1, then −2. (+2/0) lies 4.78 eV above the valence-band top and 1.73 eV below the conduction-band bottom. It takes more than one electron at once (negative U), and there the charge +1 lies 0.18 eV higher. (0/−1) lies 4.80 eV above the valence-band top and 1.70 eV below the conduction-band bottom. (−1/−2) lies 5.44 eV above the valence-band top and 1.06 eV below the conduction-band bottom.", "Counting from the valence-band top, the study from r²SCAN's energies, in HSE06's gap of 5.1 eV, has (+2/−1) at 3.96 eV; (−1/−2) at 4.49 eV. That puts (+2/−1) 1.18 eV and (−1/−2) 0.65 eV below HSE06's conduction-band bottom.", "At a charge of +2, one O atom nearby moves 1.7 Å, to lie between two empty sites, and then has 1 Ta at 1.87 Å. At a charge of 0, its nearest Ta (at first 1.93 Å away) moves about 0.05 Å outwards, and its nearest Y (at first 2.26 Å away) moves about 0.05 Å outwards. At a charge of −1, with one unpaired electron and 57% of the atoms' spin on two Ta, its nearest Ta (at first 1.93 Å away) moves about 0.25 Å outwards, and its nearest Y (at first 2.26 Å away) moves about 0.1 Å outwards. At a charge of −2, its nearest Ta (at first 1.93 Å away) moves about 0.25 Å inwards, and its nearest Y (at first 2.26 Å away) moves about 0.2 Å inwards.", "At a charge of −2, DD-RSH-CAM leaves a force of 0.9 eV/Å, net of any in the perfect cell, on an atom, so that state might gain up to some tenths of an eV by relaxing.", "In the study in r²SCAN, the last electron at a charge of −2 is bound hardly more deeply, if at all, than one that traps itself in the perfect crystal, which gains 0.84 eV with its self-interaction avoided. So it may belong or pass to the host, and that charge may not be stable.", "Another form of this crystal is 1 meV per atom lower, so this one may be unstable to a distortion that this supercell can't hold."]}, "run_times": {"this_property": ["Our DFT code, r²SCAN DFPT permittivity and Born charges with their ground state (22 atoms, 36 k-points, further k-points of its own for the field's response): 12 s on 16 vCPUs (AMD EPYC).", "Our DFT code, RPA@r²SCAN dielectric matrix at one q-point with its ground state (22 atoms, 2 k-points, 1,220 empty bands, 150 eV screening cutoff): 26 s on 16 vCPUs (AMD EPYC).", "Our DFT code, DD-RSH-CAM single point (22 atoms, 3×3×3 k-mesh): 50 s on 16 vCPUs (AMD EPYC).", "Our DFT code, DD-RSH-CAM's screened stand-in single point with band energies (22 atoms, 3×3×3 k-mesh, bands at 4 k-points): 1.7 min on 16 vCPUs (AMD EPYC).", "Our DFT code, r²SCAN single point (22 atoms, 36 k-points): 15 s on 4 vCPUs (AMD EPYC).", "Our DFT code, HSE06 single point with band energies (22 atoms, 3×3×3 k-mesh, bands at 4 k-points): 82 s on 16 vCPUs (AMD EPYC).", "Our DFT code, r²SCAN single point with band energies (22 atoms, 64 k-points, bands at 4 k-points): 20 s on 4 vCPUs (AMD EPYC).", "Our DFT code, r²SCAN DFPT Γ-point phonons, permittivity and Born charges with their ground state (22 atoms, 36 k-points, further k-points of its own for the field's response): 81 s on 16 vCPUs (AMD EPYC).", "pydefect, finite-size charge corrections, 19 runs: 1 to 3 s each on 4 vCPUs, summing to 39 s.", "Its runs, timed or not, include those on the perfect crystal, and the semilocal search for the defect's structures."]}}